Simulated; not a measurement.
{"formula": "SbSI", "space_group": "Pnma", "property": "relaxed structure and ground state", "method": {"name": "r²SCAN", "program": "ABINIT 10.8.3", "in_general": "The crystal is relaxed with density functional theory in ABINIT, a plane-wave PAW code, using r²SCAN, a meta-GGA functional, with spin. DFT starts from a learned potential's guess (PET-MAD or PET-OMat) where that lies near the starting structure, and from the starting structure too where the guess goes far. A few collinear magnetic orders are tried wherever a moment survives, and the relaxation keeps the starting symmetry unless such an order lowers it. All this is at 0 K, for perfectly ordered crystals, without zero-point energy, spin–orbit coupling, a Hubbard U or long-range dispersion forces. ABINIT's PAW files are the JTH set, which was made with PBE.", "caveats": ["Spin–orbit coupling, which is left out, may narrow this gap. In our tests on 207 iodides, pooled over methods from PBE and r²SCAN to hybrids and G₀W₀, it took 0.2 eV off the gap in the median, and up to 0.5."]}, "structure": {"cell": {"a": 8.854, "b": 4.115, "c": 10.528}, "sites": [["Sb", "4c", 0.1076, 0.25, 0.1244], ["S", "4c", 0.3476, 0.25, 0.4609], ["I", "4c", 0.0162, 0.25, 0.6793]], "relaxed_in": "r²SCAN", "starting_structure": "a measured one from the Crystallography Open Database", "before_relaxation": {"space_group": "Pnma", "cell": {"a": 8.52, "b": 4.1, "c": 10.13}, "sites": [["Sb", "4c", 0.1189, 0.25, 0.1243], ["S", "4c", 0.3404, 0.25, 0.4502], ["I", "4c", 0.008, 0.25, 0.6724]]}}, "values": {"volume_Å3_per_atom": 31.97, "density_g_per_cm3": 4.86, "formation_energy_eV_per_atom": -0.372, "band_gap_eV": 1.92, "least_direct_gap_eV": 2.03, "magnetic_order": "none"}, "measured": ["Measured at an unlisted temperature: a = 8.520 Å, b = 4.100 Å and c = 10.130 Å (Kikuchi et al., Journal of the Physical Society of Japan 23, 337, 1967; COD 1537520). The relaxed volume is 8.4% larger. In the measured cell, the relaxed fractional coordinates put every atom within 0.13 Å of its measured place."], "notes_on_the_results": {"notes": ["Relaxed SbSI: space group Pnma, 12 atoms in the primitive cell, 31.97 Å³ per atom, 4.86 g/cm³", "Neighbours: Sb has 3 S (1 at 2.47 and 2 at 2.71 Å) and 2 I at 3.12 Å. S has 3 Sb (1 at 2.47 and 2 at 2.71 Å). I has 2 Sb at 3.12 Å (83° apart). The shortest Sb–Sb distance is 3.84 Å.", "The strongest bonds, judged by their lengths, form chains, and the shortest contact between those is S–I at 3.73 Å.", "Formation energy: −0.372 eV per atom, from rhombohedral Sb (space group R-3m), orthorhombic S₈ (space group Fddd) and solid I₂ (space group Cmce).", "Magnetism: no moments survive from a start with parallel spins.", "Band gap (r²SCAN): 1.92 eV, indirect, from a point near k = (0.45, 0.15, 0) to the zone-boundary point k = (0.5, 0, 0.5). The least direct gap is 2.03 eV, at a point near k = (0.22, 0, 0.33). Spin–orbit coupling, which is left out, may narrow this gap. In our tests on 207 iodides, pooled over methods from PBE and r²SCAN to hybrids and G₀W₀, it took 0.2 eV off the gap in the median, and up to 0.5. Here k is in the reciprocal axes of the conventional cell."]}, "run_times": {"this_calculation": ["ABINIT, r²SCAN single point (12 atoms, 16 k-points, spin-polarised, light settings): 4.0 min on 16 vCPUs (Intel Xeon).", "The learned potential PET-OMat, finite-difference Hessian to precondition DFT's relaxation, 2 runs (12 atoms): 8 to 10 s each on 4 vCPUs (Intel Xeon).", "ABINIT, r²SCAN relaxation, 2 runs (12 atoms): 14 min (16 k-points, 5 steps) and 18 min (60 k-points, 3 steps) on 16 vCPUs (Intel Xeon).", "ABINIT, r²SCAN single point with band energies (12 atoms, 36 k-points, bands at 144 k-points): 11 min on 16 vCPUs (Intel Xeon).", "Together these used 13 vCPU-hours."]}}